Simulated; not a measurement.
{"material": "P6₃/m Nb₃Se₄(10-10) on Pm-3m Sr₃SnO(100)", "family": "joints between two conductors", "design": {"substrate": "Sr3SnO", "film": "Nb3Se4", "fit": 1}, "method": "One abrupt interface between two stoichiometric slabs in vacuum, at 0 K, with the film strained to the substrate. Indices are on the axes of each space group's standard setting. Each crystal was relaxed beforehand in r²SCAN+rVV10 in VASP. The learned potential PET-MAD ranked its faces and endings, and with D3 chose the arrangement, and but for magnetic metals and some other magnets set the film's thinning and inner displacements and each slab's far face, which DFT holds as they are. r²SCAN+rVV10 in our DFT code (PAW, 480 eV, dipole correction) relaxed up to 6 Å on each side of the interface, and the same atoms of each slab alone, for up to three pairs of endings. The values are those of the pair with the highest work of separation less the cost of its two cuts, which is the potential's less what the bare slabs gain in DFT.", "check_against_measurements": {"summary": "The works were compared with published values for 30 pairs. The 6 pairs of solid elements, whose values rest on estimated surface energies, were 0.27 J/m² off (root mean square), but the 24 of a metal on a carbide, nitride or boride, mostly measured as liquid drops and then raised by 28% (the median by which the solid metals' calculated surface energies exceed their liquids' measured surface tensions), were 1.3 J/m² too high on average, and their differences hardly beat predicting none (1.15 against 1.26 J/m²). The work functions of 41 faces, nearly all of elements, were 0.31 eV off, and 0.11 eV too low on average. Works between other compounds, and the distance, are unchecked. About a fifth of the library was added after this comparison: most of its magnets, ordered alloys and semimetals, every crystal of over 24 atoms, and those with Pr, Nd or a noble gas.", "properties": {"work of separation": {"bar": "missed, with an error in a change of 1.18 J/m², against a bar of 0.45 and 1.44 for predicting no change", "least_change_taken_as_resolved": "1.45 J/m²"}, "contact potential": {"bar": "missed, with an error in a change of 0.41 eV, against a bar of 0.30 and 0.82 for predicting no change", "least_change_taken_as_resolved": "0.45 eV"}}}, "warnings": ["Nothing tests how far the two crystals would react in time, or whether this interface could be grown. Other faces, endings or oxygen contents can give very different values."], "caution": "Some of these results are doubtful; see the notes after them.", "substrate": {"formula": "Sr3SnO", "space_group": "Pm-3m", "lattice_lengths_A": [5.131, 5.131, 5.131], "face": "(100)", "cells_in_the_ending": 1, "outer_planes_before_relaxing": "Sr₂O, SrSn at 2.6 Å", "on_the_relaxed_bare_face": "each element's outermost atom lies at a depth of 0.0 Å for Sr, 0.2 Å for O and 2.5 Å for Sn", "bare_work_function_eV": 2.98}, "film": {"formula": "Nb3Se4", "space_group": "P6_3/m", "lattice_lengths_A": [10.063, 10.063, 3.47], "face": "(10-10)", "cells_in_the_ending": 1, "outer_planes_before_relaxing": "Se, Se₂ at 0.5 Å, Nb at 0.9 Å, Nb₂ at 1.9 Å", "on_the_relaxed_bare_face": "each element's outermost atom lies at a depth of 0.0 Å for Se and 1.1 Å for Nb", "note": "The lattice lengths are the unstrained crystal's, and the bare levels the strained film's.", "bare_work_function_eV": 5.02}, "fit": "3 cells of Nb₃Se₄(10-10) on 4 of Sr₃SnO(100), with [0001] along [010], in 105.3 Å² and 144 atoms; the film is strained by +2.0% and −1.4% in the plane and +0.1% along its normal", "values": {"work_of_separation_J_per_m2": 1.5, "shortest_distance_across_A": 2.96, "contact_potential_eV": 2.04}, "standard_errors": {}, "definitions": {"work_of_separation_J_per_m2": "The energy to part the interface into two relaxed slabs, with the film still strained.", "shortest_distance_across_A": "The shortest distance between an atom of the substrate and one of the film.", "contact_potential_eV": "The film's work function less the substrate's, on the bare faces that join."}, "search": ["the learned potential PET-MAD, with D3's dispersion, relaxed 32 placings of 4 pairs of endings, and has a work of separation of 1.48 J/m² for this one", "Sr₃SnO ends, before relaxing and in one cell of its face, in Sr₂O, SrSn at 2.6 Å", "Nb₃Se₄ ends, before relaxing and in one cell of its face, in Se, Se₂ at 0.5 Å, Nb at 0.9 Å, Nb₂ at 1.9 Å"], "other_endings": ["in the same DFT with Sr₃SnO ending in SrSn, Sr₂O at 2.6 Å and Nb₃Se₄ ending in Nb, Se at 0.4 Å, Se at 1.5 Å, Nb at 1.9 Å, which ranks 0.19 J/m² behind: contact potential +0.30 eV and work of separation 1.29 J/m², with a bare work function of 3.32 eV for Sr₃SnO, a bare work function of 3.62 eV for Nb₃Se₄ and Nb–Sn nearest across (its joined cell's furthest atom, of Sr, moved 1.47 Å; less sure, for a rearranged joined cell and the start of a reaction or of mixing)", "in the same DFT with Nb₃Se₄ ending in Nb, Se at 0.4 Å, Se at 1.5 Å, Nb at 1.9 Å, which ranks 0.35 J/m² behind: contact potential +0.64 eV and work of separation 1.16 J/m², with a bare work function of 3.62 eV for Nb₃Se₄ and Nb–O nearest across (its joined cell's furthest atom, of Se, moved 1.07 Å)"], "bonding": "shortest distance across 2.96 Å (Se–Sr, the film's atom first); contacts within 1.17 times their covalent radii and 0.7 Å of both atoms' shortest: Se–Sr 15.2 per nm² at 2.96–3.53 Å, Nb–Sr 1.9 per nm² at 3.70–3.71 Å", "structure": {"cell_A": [[10.262, 0.0, 0.0], [0.0, 10.262, 0.0], [0.0, 0.0, 44.8]], "symbols": "Sr Sn Sr Sr O Sr Sn Sr Sr O Sr Sn Sr Sr O Sr Sn Sr Sr O Sr Sn Sr Sr O Sr Sn Sr Sr O Sr Sn Sr Sr O Sr Sn Sr Sr O Sr Sn Sr Sr O Sr Sn Sr Sr O Sr Sn Sr Sr O Sr Sn Sr Sr O Nb Se Se Nb Se Se Se Nb Nb Nb Nb Se Se Se Nb Se Se Nb Se Se Se Nb Nb Nb Nb Se Se Se Nb Se Se Nb Se Se Se Nb Nb Nb Nb Se Se Se Nb Se Se Nb Se Se Se Nb Nb Nb Nb Se Se Se Nb Se Se Nb Se Se Se Nb Nb Nb Nb Se Se Se Nb Se Se Nb Se Se Se Nb Nb Nb Nb Se Se Se", "substrate_atoms": 60, "positions_from_the_learned_potential_A": [[2.56, 2.57, 6.72], [10.26, 0.0, 7.08], [10.26, 2.57, 9.46], [2.56, 0.0, 9.46], [2.56, 2.56, 9.43], [2.57, 2.57, 12.06], [0.0, 0.0, 12.06], [0.0, 2.57, 14.63], [2.57, 0.0, 14.63], [2.57, 2.57, 14.63], [2.6, 2.5, 17.23], [0.01, 0.01, 17.33], [0.02, 2.78, 19.87], [2.46, 10.22, 19.89], [2.58, 2.6, 19.6], [2.56, 7.7, 6.72], [10.26, 5.13, 7.08], [10.26, 7.7, 9.46], [2.56, 5.13, 9.46], [2.56, 7.7, 9.43], [2.57, 7.7, 12.06], [0.0, 5.13, 12.06], [0.0, 7.7, 14.63], [2.57, 5.13, 14.63], [2.57, 7.7, 14.63], [2.58, 7.76, 17.2], [0.0, 5.11, 17.25], [10.25, 7.41, 19.91], [2.79, 5.15, 19.58], [2.57, 7.67, 19.53], [7.69, 2.57, 6.72], [5.13, 0.0, 7.08], [5.13, 2.57, 9.46], [7.69, 0.0, 9.46], [7.69, 2.56, 9.43], [7.7, 2.57, 12.06], [5.13, 0.0, 12.06], [5.13, 2.57, 14.63], [7.7, 0.0, 14.63], [7.7, 2.57, 14.63], [7.66, 2.48, 17.23], [5.13, 0.01, 17.38], [5.12, 2.52, 20.1], [7.81, 10.23, 19.9], [7.7, 2.59, 19.6], [7.69, 7.7, 6.72], [5.13, 5.13, 7.08], [5.13, 7.7, 9.46], [7.69, 5.13, 9.46], [7.69, 7.7, 9.43], [7.7, 7.7, 12.06], [5.13, 5.13, 12.06], [5.13, 7.7, 14.63], [7.7, 5.13, 14.63], [7.7, 7.7, 14.63], [7.69, 7.77, 17.2], [5.13, 5.13, 17.16], [5.14, 7.83, 20.06], [7.48, 5.13, 19.57], [7.71, 7.67, 19.54], [5.11, 8.16, 38.08], [5.11, 0.37, 37.93], [6.82, 6.75, 36.78], [6.82, 9.39, 36.38], [6.81, 1.5, 34.89], [5.11, 8.7, 34.38], [5.11, 4.7, 34.33], [6.82, 6.6, 33.98], [5.11, 2.15, 33.07], [6.82, 10.15, 32.84], [5.11, 5.68, 31.92], [6.82, 7.58, 31.57], [6.82, 3.59, 31.53], [5.11, 0.53, 31.02], [5.11, 2.92, 29.53], [5.1, 5.49, 29.12], [6.81, 1.66, 28.07], [6.82, 4.22, 27.66], [6.8, 6.53, 26.0], [5.11, 3.49, 25.64], [5.11, 9.66, 25.76], [6.79, 1.35, 25.38], [5.1, 7.17, 24.14], [6.8, 4.86, 24.03], [5.11, 0.3, 23.39], [6.84, 2.16, 22.83], [6.82, 8.68, 22.62], [5.11, 5.4, 22.09], [1.69, 8.16, 38.08], [1.69, 0.37, 37.93], [3.4, 6.75, 36.78], [3.4, 9.39, 36.38], [3.39, 1.5, 34.89], [1.69, 8.7, 34.38], [1.68, 4.7, 34.33], [3.39, 6.6, 33.98], [1.69, 2.15, 33.07], [3.4, 10.15, 32.84], [1.69, 5.68, 31.92], [3.4, 7.58, 31.57], [3.4, 3.59, 31.53], [1.69, 0.53, 31.02], [1.68, 2.92, 29.53], [1.68, 5.49, 29.12], [3.39, 1.66, 28.07], [3.4, 4.22, 27.66], [3.41, 6.53, 25.99], [1.71, 3.48, 25.66], [1.7, 9.69, 25.81], [3.42, 1.35, 25.38], [1.67, 7.2, 24.22], [3.41, 4.86, 24.02], [1.69, 0.32, 23.44], [3.38, 2.16, 22.82], [3.39, 8.68, 22.61], [1.61, 5.47, 22.29], [8.53, 8.16, 38.08], [8.53, 0.37, 37.93], [10.24, 6.75, 36.78], [10.24, 9.39, 36.38], [10.24, 1.5, 34.89], [8.53, 8.7, 34.38], [8.53, 4.7, 34.33], [10.24, 6.6, 33.98], [8.53, 2.15, 33.07], [10.24, 10.15, 32.84], [8.53, 5.68, 31.92], [10.24, 7.58, 31.57], [10.24, 3.59, 31.53], [8.53, 0.53, 31.02], [8.53, 2.92, 29.53], [8.53, 5.49, 29.12], [10.24, 1.66, 28.07], [10.24, 4.22, 27.66], [10.24, 6.58, 26.08], [8.51, 3.48, 25.67], [8.52, 9.69, 25.81], [10.24, 1.36, 25.4], [8.54, 7.2, 24.22], [10.24, 4.87, 24.15], [8.53, 0.32, 23.45], [10.24, 2.16, 22.88], [10.24, 8.73, 22.63], [8.6, 5.48, 22.3]], "relaxed_positions_A": [[2.56, 2.57, 6.72], [10.26, 0.0, 7.08], [10.26, 2.57, 9.46], [2.56, 0.0, 9.46], [2.56, 2.56, 9.43], [2.57, 2.57, 12.06], [0.0, 0.0, 12.06], [0.0, 2.57, 14.63], [2.57, 0.0, 14.63], [2.57, 2.57, 14.63], [2.6, 2.52, 17.21], [-0.0, 0.02, 17.28], [0.0, 2.82, 19.85], [2.47, 10.23, 19.81], [2.57, 2.6, 19.57], [2.56, 7.7, 6.72], [10.26, 5.13, 7.08], [10.26, 7.7, 9.46], [2.56, 5.13, 9.46], [2.56, 7.7, 9.43], [2.57, 7.7, 12.06], [0.0, 5.13, 12.06], [0.0, 7.7, 14.63], [2.57, 5.13, 14.63], [2.57, 7.7, 14.63], [2.57, 7.75, 17.18], [-0.0, 5.13, 17.2], [10.26, 7.42, 19.89], [2.8, 5.16, 19.58], [2.56, 7.69, 19.51], [7.69, 2.57, 6.72], [5.13, 0.0, 7.08], [5.13, 2.57, 9.46], [7.69, 0.0, 9.46], [7.69, 2.56, 9.43], [7.7, 2.57, 12.06], [5.13, 0.0, 12.06], [5.13, 2.57, 14.63], [7.7, 0.0, 14.63], [7.7, 2.57, 14.63], [7.67, 2.52, 17.21], [5.13, 0.01, 17.31], [5.12, 2.52, 20.08], [7.79, 10.24, 19.82], [7.69, 2.6, 19.57], [7.69, 7.7, 6.72], [5.13, 5.13, 7.08], [5.13, 7.7, 9.46], [7.69, 5.13, 9.46], [7.69, 7.7, 9.43], [7.7, 7.7, 12.06], [5.13, 5.13, 12.06], [5.13, 7.7, 14.63], [7.7, 5.13, 14.63], [7.7, 7.7, 14.63], [7.69, 7.75, 17.18], [5.13, 5.13, 17.11], [5.13, 7.84, 20.01], [7.46, 5.15, 19.57], [7.7, 7.69, 19.51], [5.12, 8.13, 38.07], [5.11, 0.34, 37.92], [6.83, 6.72, 36.77], [6.83, 9.37, 36.37], [6.82, 1.47, 34.88], [5.11, 8.67, 34.36], [5.11, 4.67, 34.32], [6.82, 6.58, 33.97], [5.11, 2.12, 33.06], [6.82, 10.12, 32.83], [5.11, 5.65, 31.9], [6.82, 7.55, 31.56], [6.82, 3.56, 31.51], [5.11, 0.5, 31.01], [5.11, 2.89, 29.52], [5.11, 5.46, 29.11], [6.82, 1.63, 28.06], [6.82, 4.2, 27.64], [6.8, 6.52, 26.0], [5.11, 3.47, 25.63], [5.11, 9.66, 25.76], [6.81, 1.33, 25.36], [5.11, 7.15, 24.16], [6.81, 4.88, 24.0], [5.11, 0.29, 23.37], [6.84, 2.15, 22.8], [6.83, 8.68, 22.6], [5.11, 5.43, 22.07], [1.69, 8.13, 38.07], [1.69, 0.34, 37.92], [3.4, 6.72, 36.77], [3.41, 9.37, 36.37], [3.4, 1.47, 34.88], [1.69, 8.67, 34.36], [1.69, 4.67, 34.32], [3.4, 6.58, 33.97], [1.69, 2.12, 33.06], [3.4, 10.12, 32.83], [1.69, 5.65, 31.9], [3.4, 7.55, 31.56], [3.4, 3.56, 31.51], [1.69, 0.5, 31.01], [1.69, 2.89, 29.52], [1.69, 5.46, 29.11], [3.4, 1.63, 28.06], [3.4, 4.2, 27.64], [3.42, 6.52, 26.0], [1.71, 3.47, 25.66], [1.7, 9.67, 25.8], [3.41, 1.33, 25.36], [1.67, 7.18, 24.24], [3.41, 4.88, 24.0], [1.68, 0.32, 23.42], [3.38, 2.15, 22.8], [3.39, 8.68, 22.6], [1.6, 5.48, 22.27], [8.54, 8.13, 38.07], [8.53, 0.34, 37.92], [10.25, 6.72, 36.77], [10.25, 9.37, 36.37], [10.24, 1.47, 34.88], [8.54, 8.67, 34.36], [8.53, 4.67, 34.32], [10.24, 6.58, 33.97], [8.53, 2.12, 33.06], [10.24, 10.12, 32.83], [8.53, 5.65, 31.9], [10.24, 7.55, 31.56], [10.24, 3.56, 31.51], [8.54, 0.5, 31.01], [8.53, 2.89, 29.52], [8.53, 5.46, 29.11], [10.24, 1.63, 28.06], [10.24, 4.2, 27.64], [10.24, 6.56, 26.09], [8.51, 3.47, 25.66], [8.52, 9.67, 25.8], [10.24, 1.33, 25.39], [8.55, 7.18, 24.25], [10.24, 4.89, 24.13], [8.54, 0.32, 23.43], [10.24, 2.18, 22.87], [10.24, 8.69, 22.67], [8.62, 5.49, 22.27]], "largest_force_eV_per_A": 0.026}, "notes_on_the_results": {"warnings": ["Sr₃SnO has few states at its Fermi level, which its faces, strain or doping can therefore move, and it's calculated without spin–orbit coupling."]}, "run_times": ["structure search with the learned potential PET-MAD and D3 (144 atoms): 289 s on 16 vCPUs (AMD EPYC).", "r²SCAN+rVV10 relaxation of a slab in our DFT code, 4 runs (84 to 144 atoms): 58 to 1,666 s each on 16 vCPUs (AMD EPYC, Intel Xeon).", "r²SCAN+rVV10 single point of a slab in our DFT code, 2 runs (144 atoms): 221 to 403 s each on 60 vCPUs (Intel Xeon).", "r²SCAN+rVV10 relaxation of a slab in our DFT code, 3 runs (60 to 144 atoms): 175 to 4,246 s each on 16 vCPUs (AMD EPYC, Intel Xeon).", "r²SCAN+rVV10 single point of a slab in our DFT code, 2 runs (60 atoms): 174 to 243 s each on 16 vCPUs (AMD EPYC).", "r²SCAN+rVV10 single point of a slab in our DFT code, 2 runs (84 atoms): 130 to 273 s each on 16 vCPUs (AMD EPYC, Intel Xeon).", "r²SCAN+rVV10 single point of a slab in our DFT code (144 atoms): 1,380 s on 60 vCPUs (Intel Xeon)."]}